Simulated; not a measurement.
{"title": "Electromigration: the electrons' wind on dissolved Pd as it jumps into a vacancy of Ir", "method": "Plane-wave PAW DFT, at 570 eV with a Fermi–Dirac smearing of 0.1 eV and no spin–orbit coupling, in a cell of 64 sites at the cold lattice. r²SCAN relaxed this named jump's ends, from shaken starts, and its path, by a nudged elastic band of five images, and searched its start and top for lower electronic states. Other routes through the crystal weren't searched here. On a spline through that band, and with no further relaxation, 9 images (half of them by symmetry) gave self-consistent Hamiltonians on 5×5×5 k-points, which the program projected on s, p and d orbitals on 2×2×2. The highest energy is that of a parabola through the top three. The wind is from our own script, and not from that program. It sets each Hamiltonian into the infinite crystal, solves for the scattered waves at the Fermi level (broadened by 0.06 eV) to all orders, fills them as a current would with one relaxation time for all, and sums their work on the atom and its yielding neighbours. Between images it interpolates the Hamiltonians by a cubic, and takes more points of that wherever the force peaks. PBEsol, RPBE and LAK take the same path, scaled to each one's own volume of the crystal, and start from the same spin state. This is a jump in the bulk, whereas atoms in a thin line mostly move along its boundaries and faces. LAK's energies aren't given.", "our tests": "From cells of 64 sites to ones of 108 or 125, r²SCAN's K changed by 1 to 11% for the own atoms of Al, Cu and Mo, by 9 µΩ·cm (over half of a value near zero) for Rh's, and by 40% for Ni in NiAl. From about 100 sites to twice as many, it changed by 7% for that jump and by 4% for one of Al in CuAl2. Twice as many images changed it by 2% or less for Mn in Cu and Nb in Al3Nb, by 3 and 12 µΩ·cm (17% and nearly all, of values near zero) for Ir in IrAl and Rh in RhSi, and by 6 to 48% for Co in Cu, Rh, Ir, W and Co2Si, whose electronic state seems to switch on the way. A band of 11 images changed it by at most 5% in five crooked jumps, and twice the broadening raised Mo's by 11%. On unrelaxed jumps in PBEsol, a rough second route through the program's own linear response gave the force at the top within about 15% in Cu and Al and 35% in Mo. The single relaxation time is untested, and matters most where electrons and holes nearly cancel.", "lab check": "This method missed its lab check. Against 14 firmly measured effective charges times resistivities, nearly all in noble or simple metals, the main method had the wrong sign in 1 (sodium, whose cold cell distorted), and erred by a factor of 1.7 on average, with a wrong sign counted as tenfold. Against 14 less certain ones it had the wrong sign in 4, and the factor was 3.3. In transition metals its sign was wrong in 3 of 4. Most measurements include the direct force, and laboratories differ severalfold. We found none for Ru, Mo, Rh, Ir, W or a compound.", "host": {"formula": "Ir", "structure": "fcc", "space group": "Fm-3m (225)", "a, b and c in r²SCAN, Å": [3.846, 3.846, 3.846]}, "jump": {"sites": "from the Ir site to another", "length, Å": 2.72, "in units of a, b and c": [0.0, 0.5, 0.5]}, "result": {"about": "K is the current's work over the whole jump, divided by the jump's length, the charge e and the current density. It's negative where the atom is pushed along the electrons' flow, towards the anode, and K over the metal's resistivity is the wind's part of this jump's effective charge Z*. The field's direct force isn't in it. An element's measured Z* combines all the jumps that carry it through the crystal, and a solute's also has the flow of vacancies around it.", "the wind's coefficient K, in µΩ·cm, for a current along the jump": {"r²SCAN": -8, "PBEsol": -8, "RPBE": -8, "LAK": -7}, "K with the Fermi level 0.05 eV lower and higher, in r²SCAN": [-10, -7], "direction": "The direction is uncertain, as a value lies within 20 µΩ·cm of zero or changes sign with the Fermi level. K's real sign may be the opposite, since this method often had the wrong sign against the few, uncertain measurements in transition metals.", "the size of its mean force at 10 MA/cm², in r²SCAN, eV/µm": 0.008, "the highest energy over the start, with no current, eV": {"r²SCAN": 1.57, "PBEsol": 1.71, "RPBE": 1.47}, "rates": {"about": "The common logarithm of (kT/h) exp(−E/kT), per second, for this jump once the vacancy is there, with the highest energy as E. The prefactor is assumed, so it may be a power of ten or two off. In our tests, larger cells changed such barriers by up to 7%, or by up to about 2.5 powers of ten at 105 °C.", "105 °C": {"r²SCAN": -8.0, "PBEsol": -9.9, "RPBE": -6.7}, "400 °C": {"r²SCAN": 1.4, "PBEsol": 0.3, "RPBE": 2.1}}}, "along the path, in r²SCAN": {"the atom's progress along the jump at each image, Å": [0.09, 0.38, 0.7, 1.03, 1.36, 1.69, 2.02, 2.34, 2.63], "energy at each image, eV": [0.0, 0.25, 0.85, 1.41, 1.57, 1.41, 0.85, 0.25, 0.0], "K in each stretch between images, µΩ·cm": [-91, 13, 43, -8, -8, 43, 13, -91], "its nearest atoms in r²SCAN, Å": {"at the start": ["4 Ir at 2.71", "2 Ir at 2.73", "4 Ir at 2.77", "1 Ir at 2.84"], "at the top": ["4 Ir at 2.52", "4 Ir at 2.98"]}, "the whole defect's resistivity, µΩ·cm per at.%": {"by our script, with Ziman's formula, along the jump": {"at the start": 4.99, "at the middle image": 7.09}}}, "series": ["The electrons' wind on dissolved Pd in conductors for wiring", "The electrons' wind on atoms that jump 2.72 Å into a vacancy of Ir"], "structures, in r²SCAN": {"crystal": {"primitive vectors, Å": [[0.0, 1.9228, 1.9228], [1.9228, 0.0, 1.9228], [1.9228, 1.9228, 0.0]], "atoms, Å": ["Ir 0 0 0"], "supercell, in primitive vectors": [[4, 0, 0], [0, 4, 0], [0, 0, 4]]}, "the jump's two sites, Å": [[0.0, 0.0, 0.0], [0.0, 1.9228, 1.9228]], "the atom and its nearest at the start, from its first site": ["Pd 0 0.065 0.065", "Ir 1.951 0 1.947", "Ir -1.951 0 1.947", "Ir -1.951 1.947 0", "Ir 1.951 1.947 0.001", "Ir 0 -1.916 1.944", "Ir 0 1.944 -1.916", "Ir -1.927 -1.926 0.001", "Ir -1.926 0.002 -1.926", "Ir 1.926 -1.926 0.002", "Ir 1.927 0.002 -1.926", "Ir 0 -1.941 -1.94", "Ir 0 0.01 3.823", "Ir 0 3.824 0.01", "Ir -3.831 0 0", "Ir 3.831 0 0", "Ir 0 -3.831 0", "Ir 0 0 -3.831"], "the atom and its nearest at the top, from its first site": ["Pd 0 0.961 0.961", "Ir 2.079 1.972 -0.049", "Ir -2.08 -0.049 1.972", "Ir 2.08 -0.049 1.972", "Ir -2.08 1.972 -0.049", "Ir 0 -1.862 1.912", "Ir 0 3.785 0.01", "Ir 0 1.913 -1.864", "Ir 0 0.01 3.787", "Ir -1.904 -1.89 0.004", "Ir -1.905 0.004 -1.89", "Ir 1.904 3.813 1.919", "Ir 1.905 1.919 3.813", "Ir -1.905 1.919 3.813", "Ir -1.904 3.813 1.918", "Ir 1.905 0.004 -1.89", "Ir 1.904 -1.89 0.005", "Ir 0 3.81 3.81", "Ir 0 -1.888 -1.888"]}, "run_times": ["r²SCAN relaxation of the perfect crystal (1 atoms): 4 s on 8 vCPUs (AMD EPYC).", "r²SCAN relaxations and nudged elastic band in the DFT code (63 atoms): 6,332 s on 16 vCPUs (Intel Xeon).", "r²SCAN single points along a jump, with their models in local orbitals, in the DFT code (63 atoms): 1,100 s on 16 vCPUs (Intel Xeon 6975P-C).", "PBEsol stresses of the perfect crystal, for its volume, in the DFT code (1 atoms): 7 s on 8 vCPUs (AMD EPYC).", "PBEsol single points along a jump, with their models in local orbitals, in the DFT code (63 atoms): 554 s on 16 vCPUs (AMD EPYC).", "RPBE stresses of the perfect crystal, for its volume, in the DFT code (1 atoms): 7 s on 8 vCPUs (AMD EPYC).", "RPBE single points along a jump, with their models in local orbitals, in the DFT code (63 atoms): 845 s on 16 vCPUs (AMD EPYC).", "LAK stresses of the perfect crystal, for its volume, in the DFT code (1 atoms): 8 s on 8 vCPUs (AMD EPYC).", "LAK single points along a jump, with their models in local orbitals, in the DFT code (63 atoms): 1,086 s on 16 vCPUs (Intel Xeon 6975P-C).", "r²SCAN residual resistivity in the DFT code (63 atoms): 430 s on 16 vCPUs (Intel Xeon Platinum 8259CL)."]}